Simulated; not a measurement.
{"formula": "FeOF", "space_group": "Pmc2_1", "property": "magnetic ground state among collinear orders", "method": {"name": "r²SCAN+U (U = 2.5 eV on Fe)", "program": "dft", "known_error": "On oxides and halides with a U in our tests, it told rightly whether a magnet has a net moment or is an antiferromagnet in 158 of 184, missed measured ordered moments by 0.3 μB on average, and gave an order to 10 of 11 that really have none. Its competing phases and elements may have used any of our builds. Put on one zero, their energies agreed within 0.13 meV per atom in nine of ten, but about one magnetic run in fifty ended in another state."}, "notes": ["The moments are spins alone, and a site's is that within a sphere whose radius is about 0.4 of its atom's shortest bond.", "A label such as Fe1 counts that element's sites, in the structure's order.", "In our tests on oxides, the gap in r²SCAN with a U missed measured ones by 0.5 eV on average, and was about as often too wide as too narrow."], "caution": "Some of these results are doubtful; see the notes after them.", "structure": {"cell": {"a": 3.041, "b": 6.584, "c": 6.584}, "sites": [["Fe", "2a", 0, 0.2271, 0], ["Fe", "2b", 0.5, 0.2363, 0.4586], ["O", "2a", 0, 0.2605, 0.2834], ["O", "2b", 0.5, 0.0492, 0.9812], ["F", "2a", 0, 0.2625, 0.6806], ["F", "2b", 0.5, 0.4458, 0.9796]], "relaxed_in": "r²SCAN+U (U = 2.5 eV on Fe)", "starting_structure": "a calculated one from the Materials Project"}, "values": {"magnetic_order": "ferrimagnetic", "kind_of_order_is_decided_in_this_method": true, "net_moment_μB_per_formula_unit": 0.0, "site_moments_μB": {"Fe1": 3.87, "Fe2": -3.87, "O1": -0.11, "O2": 0.11, "F1": -0.04, "F2": 0.05}, "list_of_orders": [{"order": "the ground state's order (spins opposed in none of the Fe1–Fe1 pairs at 3.08 Å, all of the Fe1–Fe2 pairs at 3.41 Å, all at 3.86 Å, all at 3.88 Å and none of the Fe1–Fe1 pairs at 4.44 Å)", "energy_meV_per_magnetic_atom": -204}, {"order": "spins opposed in none of the Fe1–Fe1 pairs at 3.08 Å, all of the Fe1–Fe2 pairs at 3.41 Å, none at 3.86 Å, all at 3.88 Å and none of the Fe1–Fe1 pairs at 4.44 Å", "energy_meV_per_magnetic_atom": -195}, {"order": "spins opposed in all of the Fe1–Fe1 pairs at 3.08 Å, half of the Fe1–Fe2 pairs at 3.41 Å, half at 3.86 Å, half at 3.88 Å and half of the Fe1–Fe1 pairs at 4.44 Å", "energy_meV_per_magnetic_atom": -167}, {"order": "parallel spins", "energy_meV_per_magnetic_atom": 0}]}, "ground_state": {"method": "r²SCAN+U", "program": "dft", "energy_above_hull_meV_per_atom": 4}, "notes_on_the_results": {"notes": ["By their coarse meshes of k-points, the list's energies can be several meV off.", "Its opposed Fe moments are equal, as in an antiferromagnet, and it counts as ferrimagnetic only because no symmetry relates their sites. Spins are parallel out to 3.04 Å, and opposed in all of the Fe1–Fe2 pairs at 3.38 Å and in all at 3.42 Å.", "This is the lowest state found from 21 collinear starts. The list's distances and energies, per Fe, are from rougher runs with fewer k-points, on the structure relaxed from parallel spins. With the two compared states relaxed and with the full k-points, this state lies 220 meV per Fe below parallel spins. The list leaves out further states, from −167 up."]}}